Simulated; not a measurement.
{"formula": "Cs2HF", "space_group": "R-3m", "property": "effective masses", "method": {"name": "r²SCAN+rVV10 without spin–orbit coupling or phonons, as the bare bands' conductivity masses, averaged over each edge's carriers at 300 K", "program": "The DFT code and BoltzTraP2 26.3.1", "known_error": "We have no test on bands as narrow as its holes', whose masses depend strongly on the functional, and whose real carriers often hop as small polarons, while in our tests the electrons' masses of 12 semiconductors were 8% off HSE06's."}, "notes": ["A carrier's mass is the harmonic mean over directions.", "The distance to the next band is the least at one k-point, among the states within 0.1 eV of the edge.", "Coordinates of k are in the reciprocal axes of the conventional cell.", "The remaining notes are on the crystal's structure and ground state.", "The gap in r²SCAN+rVV10 is typically 20 to 30% too narrow, by our tests."], "values": {"electron_mass_mₑ": 0.71, "electron_masses_by_direction_mₑ": {"in the ab plane": 0.59, "along c": 1.2}, "electron_density_of_states_mass_mₑ": 1.3, "effective_density_of_conduction_states_at_300_K_per_cm3": 3.7e+19, "conduction_bottom_at": "zone-boundary point k = (0, 0, 1.5)", "distance_to_the_next_conduction_band_eV": 0.0, "hole_mass_mₑ": 9.6, "hole_masses_by_direction_mₑ": {"in the ab plane": 8.2, "along c": 15}, "hole_density_of_states_mass_mₑ": 21, "effective_density_of_valence_states_at_300_K_per_cm3": 2.5e+21, "valence_top_at": "near k = (0.3, 0.3, 1.4)", "distance_to_the_next_valence_band_eV": 2.8}, "structure": {"cell": {"a": 4.302, "c": 21.257}, "sites": [["Cs", "6c", 0, 0, 0.2453], ["H", "3a", 0, 0, 0], ["F", "3b", 0, 0, 0.5]], "relaxed_in": "r²SCAN+rVV10", "starting_structure": "a calculated one from the Alexandria database"}, "ground_state": {"method": "r²SCAN+rVV10", "program": "dft", "energy_above_hull_meV_per_atom": 7, "magnetic_order": "none"}, "run_times": {"this_property": ["r²SCAN+rVV10 single point with band energies, 7 runs (4 atoms, 108 k-points): from 3 s (bands at 58 k-points) to 13 s (bands at 320 k-points) on 4 vCPUs, summing to 42 s.", "BoltzTraP2, band interpolation and Boltzmann transport (4 atoms, 3 bands, 605 irreducible k-points): 25 s on 4 vCPUs (Intel Xeon).", "Together these used 4.5 vCPU-minutes."]}}